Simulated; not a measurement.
{"material": "amorphous Sb₅₃Te₂₂S₁₈Se₇", "nominal_atomic_percent": {"S": 18.0, "Sb": 53.0, "Se": 7.0, "Te": 22.0}, "how_its_cells_were_made": "A learned potential (a NEP) cooled 6 melts of about 100 atoms (starting temperature 1200 K) at 0.7 to 2.1 K/ps, under 0.3 GPa, and another, PET-MAD, annealed them. VASP, in r²SCAN+rVV10 without spin, then relaxed each glass's atoms and volume at 0 K. The melts were cooled under a load, which was chosen to bring six trial glasses near their measured densities. So fast a quench leaves more disorder than a real glass has, and the composition may really crystallise or unmix.", "cell": "Number 2 of 6. One cell's values scatter about the glass's.", "atoms_in_the_cell": {"S": 18, "Sb": 54, "Se": 7, "Te": 22}, "structure": {"method": "A learned potential's quench, last relaxed in r²SCAN+rVV10 by our DFT code.", "cubic_cell_side_angstrom": 14.742, "positions_angstrom": {"S": [[3.18, 0.25, 8.09], [12.63, 2.33, 7.66], [4.79, 0.09, 11.19], [9.33, 14.19, 14.31], [1.32, 6.56, 1.36], [3.39, 0.43, 0.07], [2.89, 9.55, 10.5], [10.49, 10.4, 3.6], [14.44, 11.23, 12.87], [14.71, 0.12, 6.06], [2.66, 13.82, 4.62], [9.14, 2.87, 13.61], [4.4, 5.55, 2.44], [3.38, 7.05, 13.88], [6.82, 11.04, 5.96], [1.87, 11.74, 7.64], [4.1, 3.74, 7.82], [8.59, 7.43, 11.13]], "Sb": [[6.96, 4.39, 5.4], [0.06, 8.65, 1.27], [8.86, 12.28, 6.56], [4.65, 6.92, 11.74], [13.23, 5.55, 6.41], [5.41, 14.6, 13.53], [4.48, 5.66, 6.3], [14.46, 4.91, 2.44], [3.73, 9.41, 8.17], [12.26, 6.91, 8.79], [12.8, 10.55, 6.71], [13.89, 9.29, 9.05], [7.21, 8.74, 5.12], [8.79, 5.58, 7.33], [10.73, 4.32, 5.6], [10.86, 12.85, 12.68], [1.67, 13.95, 13.53], [0.04, 0.47, 2.61], [14.34, 14.01, 9.87], [8.78, 7.86, 0.62], [6.45, 4.83, 12.73], [3.59, 1.88, 6.29], [13.69, 11.83, 0.38], [1.6, 5.47, 13.24], [4.51, 14.65, 3.27], [12.27, 0.49, 5.86], [1.35, 8.66, 4.87], [3.83, 13.01, 6.67], [8.42, 13.01, 11.19], [0.53, 11.39, 5.55], [8.27, 9.89, 2.59], [3.78, 2.42, 10.97], [10.3, 6.59, 3.86], [9.11, 2.06, 10.6], [10.44, 4.96, 13.59], [1.46, 9.47, 13.53], [9.38, 1.94, 2.83], [10.81, 8.08, 11.92], [14.46, 7.51, 12.35], [7.09, 9.33, 10.67], [3.37, 3.41, 3.15], [6.26, 0.94, 5.43], [10.64, 1.39, 0.22], [11.62, 10.51, 10.55], [0.18, 1.54, 8.05], [13.01, 3.29, 10.73], [9.08, 10.93, 9.29], [3.76, 10.33, 1.72], [7.18, 14.31, 7.87], [13.84, 14.7, 14.67], [3.34, 12.04, 10.68], [10.66, 12.43, 2.24], [7.47, 10.92, 13.12], [6.82, 5.17, 2.56]], "Se": [[5.36, 11.77, 9.16], [10.6, 4.23, 10.38], [14.2, 5.36, 9.62], [4.62, 3.1, 13.37], [12.91, 7.74, 14.47], [2.71, 5.46, 10.79], [9.97, 9.72, 13.86]], "Te": [[1.42, 2.91, 1.12], [3.92, 9.87, 4.54], [8.68, 13.94, 3.63], [6.12, 8.4, 0.12], [6.89, 3.81, 10.16], [1.53, 7.59, 7.45], [9.14, 1.62, 7.75], [10.71, 4.66, 1.72], [12.22, 12.94, 8.12], [9.58, 8.25, 6.59], [6.74, 2.47, 1.77], [11.98, 0.27, 11.12], [5.63, 7.15, 8.43], [13.05, 3.85, 13.54], [13.01, 7.42, 4.21], [1.32, 4.55, 4.77], [1.17, 1.58, 11.82], [4.61, 11.79, 13.23], [5.75, 12.31, 2.18], [12.68, 2.19, 3.43], [1.57, 12.29, 1.51], [13.01, 12.97, 3.75]]}}, "density": {"method": "The volume that VASP's r²SCAN+rVV10 gave after the learned potential's quench.", "known_error": "It was about 4% under the measured density in 32 chalcogenide glasses and films.", "g_per_cm3": 5.45}, "thermal_conductivity": {"method": "Calculated by the harmonic theory of Allen and Feldman, in r²SCAN+rVV10 without spin, by our plane-wave PAW DFT code. That relaxed the cell's atoms again at its volume, to 0.003 eV/Å, and found its force constants by perturbation theory, at 300 eV and Γ. They were interpolated to 4×4×4 wavevectors, with the long-ranged forces of the Born charges. A mode's diffusivity sums its couplings to the others by the heat flux, and we gave that sum's delta function a Gaussian's standard deviation of 0.33 meV, which is four spacings of the lower half of the modes. The modes have Bose–Einstein statistics, and the structure is frozen at every temperature. Anharmonicity, the long free paths of sound waves, any electrons' heat and a film's interfaces are left out.", "known_error": "It usually reads low, and it failed its check on changes. For about 35 chalcogenide glasses and films at room temperature, it gave a median of about 0.75 of the measured value, and 0.6 to 1.15 for eight in ten. Most bulk selenides read about 0.7, as did Ge₂Sb₂Te₅, the best-measured film, while one laboratory's films and two Te-rich glasses mostly read high. It followed the changes among bulk Ge–Ga–Se glasses, but among like tellurides it did worse than assuming none. Other temperatures are unchecked, and many such glasses soften or crystallise below 600 K.", "at_300_k_w_per_m_k": 0.149, "along_x_y_and_z_at_300_k_w_per_m_k": [0.154, 0.156, 0.137], "by_temperature_w_per_m_k": {"100 K": 0.138, "150 K": 0.145, "200 K": 0.147, "250 K": 0.148, "300 K": 0.149, "400 K": 0.15, "500 K": 0.15, "600 K": 0.15}}, "dielectric_response": {"method": "Perturbation theory in r²SCAN+rVV10 by our DFT code, on one shifted k-point, with the ions' part from the harmonic modes at Γ. One soft mode can dominate that part in a cell.", "known_error": "These weren't checked against measurements, and defect levels in a quenched cell's gap can inflate them. In 99 chalcogenide cells the electronic constant was a median 6% above that of a method in VASP, and the static one 9%. In this cell, the program warned that the k-points may be too few for this response.", "electronic_dielectric_constant": 16.2, "static_dielectric_constant": 33.6, "mean_born_charges_e": {"S": -2.5, "Sb": 2.02, "Se": -2.39, "Te": -2.16}}, "notes_on_the_results": {"remarks": ["2 of the 6 melts showed Bragg peaks at first, and ended amorphous only when cooled again, faster."]}, "run_times": ["r²SCAN+rVV10 relaxation, perturbation theory with a field and Allen–Feldman sums in our DFT code (101 atoms): 1,313 s on 16 vCPUs (AMD EPYC)."]}